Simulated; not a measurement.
{"material": "amorphous Si₆₈Ge₁₇Al₁₅ oxide", "family": "silicate glasses and oxynitrides", "design": {"base": "Si", "second": "Ge", "second_percent": 17, "third": "Al", "third_percent": 15, "fourth": null, "fourth_percent": 0, "nitrogen": 0}, "nominal_atomic_percent": {"Al": 5.13, "Ge": 5.81, "O": 65.81, "Si": 23.25}, "method": "The learned potential PET-MAD-S 1.6 cooled 6 melts of about 100 atoms (starting temperature 4000 to 4500 K) at 89 to 99 K/ps, with its pressure corrected to DFT's, to 45% of their starting temperature, and then to 300 K in a few ps. r²SCAN+rVV10 then relaxed each glass's atoms and volume at 0 K. Springs kept the hot anions from pairing. So fast a quench leaves more disorder than a real glass has, and the composition may really crystallise or unmix. VASP then calculated the cells in r²SCAN+rVV10 at one k-point, without spin. A cell counts as relaxed if no force is over 0.15 eV/Å. A learned potential proposes how the ions follow a strain or a field, and directions in which it slides are pinned. That can leave one cell's modulus a fifth too high. The moduli are Voigt's averages, an upper bound. Neighbours are counted within 1.32 times the cation's usual distance to its three nearest anions, and their means are over the cations. The mean bond length averages each kind of bond's median. The formation energy is from the elements' crystals and molecules, whose runs had their own cutoff and k-meshes, with no correction. The electrons' responses are plain r²SCAN's. The spectrum is of independent electrons on a finer mesh, with the empty bands raised by HSE06's shift. Tauc's line is fitted where α is 30,000 to 100,000 per cm, and no gap is given where it ends well below the cells' lowest transitions. The index is at 633 nm, from ε∞ in a finite field, with that spectrum's dispersion.", "check_against_measurements": {"summary": "Against measurements on dense films and bulk glasses of oxides and oxynitrides, this method's mean error, and its root-mean-square error in a change, were: density 1% low and 5% (45 cases); Young's modulus 18% low and 21% (29 cases); index 1% high and 3% (34 cases); dielectric constant κ 3% low and 37% (76 cases); Tauc gap 13% low and 23% (31 cases, and 1 with no value). Over amorphous materials of all sorts, they were 1% high and 2% for 50 bond lengths, and 1% high and 13% for 53 coordination numbers. No formation energy or thermal conductivity was compared.", "properties": {"density": {"bar": "met", "least_change_taken_as_resolved": "12%"}, "Young's modulus": {"bar": "missed, with an error in a change of 21% (23% among films), against a bar of 11% and 64% for predicting no change", "least_change_taken_as_resolved": "26%"}, "refractive index": {"bar": "missed, with an error in a change of 4.1% among films, against a bar of 3.5% and 19% for predicting no change", "least_change_taken_as_resolved": "7%"}, "dielectric constant κ": {"bar": "missed, with an error in a change of 37% (45% among films), against a bar of 15% and 90% for predicting no change", "least_change_taken_as_resolved": "57%"}, "Tauc gap": {"bar": "missed, with an error in a change of 23%, against a bar of 9% and 39% for predicting no change", "least_change_taken_as_resolved": "26%"}, "mean bond length": {"bar": "missed, with an error in a change of 2.7% among films, against a bar of 2% and 22% for predicting no change", "least_change_taken_as_resolved": "4%"}, "mean coordination number": {"bar": "missed, with an error in a change of 13% (15% among films), against a bar of 10% and 69% for predicting no change", "least_change_taken_as_resolved": "17%"}}}, "density_g_per_cm3": {"mean": 2.528, "standard_error": 0.055, "cells": 6}, "youngs_modulus_gpa": {"mean": 65.167, "standard_error": 1.524, "cells": 5}, "refractive_index": {"mean": 1.495, "standard_error": 0.011, "cells": 4}, "static_dielectric_constant": {"mean": 4.295, "standard_error": 0.157, "cells": 4}, "tauc_gap_ev": {"mean": 6.076, "standard_error": 0.131, "cells": 4}, "mean_coordination": {"mean": 4.01, "standard_error": 0.027, "cells": 6}, "mean_bond_length_angstrom": {"mean": 1.66, "standard_error": 0.002, "cells": 6}, "formation_energy_ev_per_atom": {"mean": -2.744, "standard_error": 0.011, "cells": 6}, "reuss_lower_bound_on_youngs_modulus_gpa": 57.354, "neighbours": {"Al": {"O": {"number": 4.067, "median_distance_angstrom": 1.752}}, "Ge": {"O": {"number": 3.971, "median_distance_angstrom": 1.743}}, "O": {"Al": {"number": 0.31, "median_distance_angstrom": 1.752}, "Ge": {"number": 0.354, "median_distance_angstrom": 1.743}, "Si": {"number": 1.417, "median_distance_angstrom": 1.619}}, "Si": {"O": {"number": 4.007, "median_distance_angstrom": 1.619}}}, "spectrum": {"note": "Near and below the gap it includes the defect states that so fast a quench leaves.", "photon_energy_ev": [5.1, 5.6, 6.1, 6.6, 7.1, 7.6, 8.1, 8.6, 9.1], "epsilon_2": [0.0, 0.001, 0.014, 0.049, 0.144, 0.296, 0.424, 0.58, 0.653]}, "notes_on_the_results": {"remarks": ["Cell 5 gave no elastic constants. The run was lost.", "HSE06's highest filled and lowest empty levels at Γ, which may be a defect's, lie 5.64, 5.88, 5.35, 6.15 eV apart in the cells. It puts the six levels on each side of the gap 1.30 eV further apart, on average, than r²SCAN does.", "Tauc's line is fitted to the cells' mean r²SCAN spectrum of independent electrons, raised by that much, where α is 30,000 to 100,000 cm⁻¹. α first reaches 10,000 cm⁻¹ at 6.60 eV and 100,000 cm⁻¹ at 8.10 eV.", "The cells' own indices are 1.487, 1.468, 1.505, 1.520, and those cells' mean density is 2.494 g/cm³."]}, "run_times": ["melt and quench on the learned potential PET-MAD-S 1.6 (with VASP's single points, to correct its pressure), 6 runs (97 to 102 atoms): 6,346 to 8,531 s each on 4 vCPUs (AMD EPYC).", "r²SCAN+rVV10 relaxation in VASP, 6 runs (97 to 102 atoms): 377 to 26,385 s each on 16 vCPUs (AMD EPYC, Intel Xeon).", "r²SCAN response to a field in VASP, 4 runs (97 to 102 atoms): 741 to 1,053 s each on 16 vCPUs (AMD EPYC, Intel Xeon).", "r²SCAN+rVV10 force constants in VASP, 4 runs (97 to 102 atoms): 602 to 1,465 s each on 16 vCPUs (AMD EPYC, Intel Xeon).", "r²SCAN+rVV10 elastic constants in VASP, 5 runs (97 to 102 atoms): 1,114 to 2,651 s each on 16 vCPUs (AMD EPYC, Intel Xeon).", "HSE06 levels in VASP, 4 runs (97 to 102 atoms): 105 to 185 s each on 16 vCPUs (AMD EPYC, Intel Xeon).", "r²SCAN optical spectrum in VASP, 4 runs (97 to 102 atoms): 299 to 505 s each on 16 vCPUs (AMD EPYC, Intel Xeon).", "r²SCAN response to a field in VASP (again, by damped steps, as the Born charges had missed their sum rule) (99 atoms): 1,381 s on 16 vCPUs (AMD EPYC).", "r²SCAN+rVV10 elastic constants in VASP, with no result as it passed its time limit: 39,604 s on 16 vCPUs (AMD EPYC)."]}